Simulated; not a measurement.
{"formula": "CaNi2Pd", "space_group": "R-3m", "property": "magnetic ground state among collinear orders", "method": {"name": "r²SCAN", "program": "dft", "known_error": "On metals of V to Ni other than oxides and halides in our tests, it told rightly whether a magnet has a net moment or is an antiferromagnet in 82 of 96, made strong magnets' net moments 14% too large on average, and gave moments to 13 of 22 that have no magnetic order. Its competing phases and elements may have used any of our builds. Put on one zero, their energies agreed within 0.13 meV per atom in nine of ten, but about one magnetic run in fifty ended in another state."}, "notes": ["The moments are spins alone, and a site's is that within a sphere whose radius is about 0.4 of its atom's shortest bond.", "A label such as Ca2 counts that element's sites, in the structure's order.", "Moments that are too large can reverse the polarisation's sign, as they do in iron.", "In our tests r²SCAN made most magnetic metals' net moments too large, a few by over half. A weak moment can be several times too large, and even a large one may not be real."], "caution": "Some of these results are doubtful; see the notes after them.", "values": {"magnetic_order": "ferromagnetic", "kind_of_order_is_decided_in_this_method": false, "net_moment_μB_per_formula_unit": 1.0, "magnetisation_T": 0.19, "site_moments_μB": {"Ca2": -0.05, "Ni": 0.57, "Pd1": 0.06, "Pd2": 0.12}, "spin_polarisation_at_fermi_level_percent": -54, "list_of_orders": [{"order": "parallel spins", "energy_meV_per_magnetic_atom": 0}, {"order": "spins opposed in none of the Ni–Ni pairs at 2.53 Å, none at 4.23 Å and all at 4.57 Å", "energy_meV_per_magnetic_atom": 0.1}, {"order": "spins opposed in none of the Ni–Ni pairs at 2.53 Å, all at 4.23 Å and none at 4.57 Å", "energy_meV_per_magnetic_atom": 7.9}, {"order": "spins opposed in none of the Ni–Ni pairs at 2.53 Å, all at 4.23 Å and all at 4.57 Å", "energy_meV_per_magnetic_atom": 10.2}]}, "structure": {"cell": {"a": 5.02, "c": 25.69}, "sites": [["Ca", "3a", 0, 0, 0], ["Ca", "6c", 0, 0, 0.1388], ["Ni", "18h", 0.1656, 0.8344, 0.251], ["Pd", "3b", 0, 0, 0.5], ["Pd", "6c", 0, 0, 0.3325]], "relaxed_in": "r²SCAN", "starting_structure": "a calculated one from the Open Quantum Materials Database"}, "ground_state": {"method": "r²SCAN", "program": "dft", "energy_above_hull_meV_per_atom": 67}, "notes_on_the_results": {"notes": ["By their coarse meshes of k-points, the list's energies can be several meV off.", "The polarisation is averaged over about 0.1 eV, and is negative since it favours the minority spin.", "The magnetic order is undecided, since the lowest states are too close to rank with confidence. One of them has opposed spins and no net moment, and the values are for another.", "This is the lowest state found from 15 collinear starts. The list's distances and energies, per Ni, are from rougher runs with fewer k-points, on the structure relaxed from parallel spins. With the full k-points, and relaxed only where that promised a gain, the best other state lies 0.5 meV per Ni higher. The list leaves out further states, from +27 up."]}}